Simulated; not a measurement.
{"formula": "K2[B(OH)3](C2O4)", "space_group": "Pnma", "property": "effective masses", "method": {"name": "r²SCAN+rVV10 without spin–orbit coupling or phonons, as the bare bands' conductivity masses, averaged over each edge's carriers at 300 K", "program": "The DFT code and BoltzTraP2 26.3.1"}, "notes": ["A carrier's mass is the harmonic mean over directions.", "The distance to the next band is the least at one k-point, among the states within 0.1 eV of the edge.", "Values are capped at 50 mₑ. A heavier mass is only rough, and the interpolation's noise can make it far too light.", "Coordinates of k are in the reciprocal axes of the conventional cell.", "The remaining notes are on the crystal's structure and ground state.", "The gap in r²SCAN+rVV10 is typically 20 to 30% too narrow, by our tests."], "caution": "Some of these results are doubtful; see the notes after them.", "structure": {"cell": {"a": 13.176, "b": 6.8, "c": 7.829}, "sites": [["K", "8d", 0.1056, 0.0004, 0.1877], ["H", "4c", 0.2618, 0.25, 0.464], ["H", "4c", 0.2771, 0.25, 0.0287], ["H", "4c", 0.4622, 0.25, 0.0828], ["B", "4c", 0.3519, 0.25, 0.2611], ["C", "4c", 0.0898, 0.25, 0.6129], ["C", "4c", 0.1407, 0.25, 0.7946], ["O", "4c", 0.08, 0.25, 0.9177], ["O", "4c", 0.1438, 0.25, 0.4814], ["O", "4c", 0.2363, 0.25, 0.8017], ["O", "4c", 0.2692, 0.25, 0.1535], ["O", "4c", 0.3355, 0.25, 0.4334], ["O", "4c", 0.4505, 0.25, 0.2094], ["O", "4c", 0.494, 0.25, 0.8892]], "relaxed_in": "r²SCAN+rVV10", "starting_structure": "a measured one from the Crystallography Open Database"}, "values": {"electron_mass_mₑ": 3.3, "electron_masses_by_direction_mₑ": {"along c": 2.6, "along a": 2.9, "along b": 5.7}, "electron_density_of_states_mass_mₑ": 3.1, "effective_density_of_conduction_states_at_300_K_per_cm3": 1.4e+20, "conduction_bottom_at": "Γ", "distance_to_the_next_conduction_band_eV": 0.0, "hole_mass_mₑ": 21, "hole_masses_by_direction_mₑ": {"along a": 12, "along c": 18, "along b": "over 50"}, "hole_density_of_states_mass_mₑ": 19, "effective_density_of_valence_states_at_300_K_per_cm3": 2e+21, "valence_top_at": "zone-boundary point k = (0, 0, 0.5)", "distance_to_the_next_valence_band_eV": 0.0}, "ground_state": {"method": "r²SCAN+rVV10", "program": "dft", "energy_above_hull_meV_per_atom": 44, "magnetic_order": "none"}, "notes_on_the_results": {"notes": ["Holes, whose edge lies at the zone-boundary point k = (0, 0, 0.5): 12.1 mₑ along a, 17.9 along c and 140 along b, with a harmonic mean of 20.6. Their density-of-states mass, with all bands and valleys, is 18.6 mₑ. Two bands meet at the edge, to within 5 meV."], "on_the_method": {"known_error": "We have no test on bands as narrow as its electrons' and holes', whose masses depend strongly on the functional, and whose real carriers often hop as small polarons."}}, "run_times": {"this_property": ["r²SCAN+rVV10 single point with band energies, 6 runs (60 atoms, 18 k-points): from 11 s (bands at 2 k-points) to 1.8 min (bands at 320 k-points) on 16 vCPUs (AMD EPYC), summing to 5.5 min.", "BoltzTraP2, band interpolation and Boltzmann transport (60 atoms, 12 bands, 187 irreducible k-points): 4 s on 4 vCPUs (AMD EPYC).", "Together these used 89 vCPU-minutes."]}}